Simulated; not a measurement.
{"formula": "In2O3", "crystal": "In2O3", "space_group": "Ia-3", "property": "how much a point defect lowers the lattice thermal conductivity", "of": {"defect": "Pb on In's site", "site": "24d (0.2838, 0, 0.25)", "charge": 1, "unpaired_electrons": 0, "guest's_distance_from_that_site_in_r²SCAN_Å": 0.01, "masses_amu": {"Pb": 207.2, "In": 114.8}, "1e20_per_cm3_as_percent_of_the_atoms": 0.13}, "series": ["Defects on In's site in In2O3, at a charge of +1, as scatterers of heat", "Pb on In's site in In2O3, at each charge, as a scatterer of heat", "Pb on In's site in different crystals, at a charge of +1, as a scatterer of heat"], "method": {"programs": "VASP 6.6.1 for the forces, phono3py 4.13 for three-phonon scattering and the Boltzmann equation, FourPhonon 1.3 for four-phonon scattering, and our own scripts for the sum over the three lowest branches, isotope scattering (by Tamura's formula), relaxations, force constants and T-matrix", "steps": ["The defect's spin and starting structure were taken from a separate search of ours in VASP, among several structures.", "It was relaxed in r²SCAN in supercells of 80 and 160 sites, and from r²SCAN's structure in HSE06 and in PBEsol in 80, each at that method's own lattice constants, in a uniform background charge. Its distances and stretching constants are given for the large supercell in r²SCAN, and for the small one in the other two.", "In each of those, force constants were calculated for the guest and its first neighbours, and for any far-moved or spin-bearing atoms and their neighbours, by moves of ±0.02 Å, with symmetry used for equivalent atoms. In r²SCAN's small supercell that was done for the nearest 13 atoms, out to about the second neighbours, and every method takes the outer ones' part from there. HSE06 and PBEsol take the change from the small supercell to the large one from r²SCAN. Further out, to about 9 Å, the change in the force constants comes from the defect's strain and the pure crystal's third-order constants.", "Each phonon's rate of scattering is the T-matrix's, which holds to all orders for one defect in an endless crystal (after Mingo and others, 2010). It's averaged over the defect's orientations, multiplied by the concentration, and added to the phonon's other rates. A rate that is given for a frequency is a weighted mean over the phonons within about 12% of it, each scaled to it as the fourth power (or within about 20% and as the square, for the pure crystal's). So near a sharp resonance it can be far from the rate at that very frequency. Mass and bonds interfere, so their separate parts don't add up to the whole. A resonance here is a frequency at which one scattering channel's phase shift rises through an odd multiple of π/2, where that channel scatters as strongly as it can. It may be sharp or very broad, and is counted only if the shift goes on by at least 0.1π before it falls back. The shifts are found with the crystal's spectrum smoothed over about 0.2% of its highest frequency, so a resonance that needs a sharper feature of that spectrum, such as a flat band's edge, isn't counted. In 200 tests on coarser grids of frequencies and wavevectors, 96% gave the same result within 3%. In the others the lowest resonance moved by up to 60%, or was found on only one grid.", "The pure crystal was relaxed in each method, at 0 K and with no thermal expansion. HSE06's was relaxed in r²SCAN with the hybrid's change in the forces and stress added, as found in a supercell of 80 atoms.", "Its harmonic force constants come from moving each atom by ±0.02 Å, in r²SCAN in a supercell of 160 atoms. HSE06's and PBEsol's are those, plus the method's own difference from r²SCAN in 80 atoms. Each supercell has one k-point, away from Γ, and a cutoff of 420 eV. The dipoles' long-range part has VASP's Born charges in PBEsol, and the electronic permittivity in r²SCAN from our DFT code. It's multiplied by 1.06 in HSE06 and 0.88 in PBEsol, as fitted to their distant force constants.", "Its third- and fourth-order constants were fitted to the forces in small, randomly shaken supercells, in r²SCAN and in PBEsol. HSE06 has no fit of its own. It takes r²SCAN's, with the third order multiplied by 1.03, the ratio of the two methods' cubic forces in one shaken supercell.", "The conductivity is the lattice's alone, with three-phonon, four-phonon and natural isotope scattering, and is a mean over directions unless one is named. Relaxation times were summed over a mesh of 343 wavevectors, except in the three lowest branches, which our own script summed over 6,000 distinct ones that crowd towards Γ. There the three- and four-phonon rates are interpolated, with the three-phonon ones near Γ calculated on meshes two and four times as fine. For longer waves than were calculated, both are taken to fall as the square of the frequency. What the full solution of the Boltzmann equation adds to the relaxation times' result was taken from a mesh of 125 wavevectors, and the tunnelling between branches was added."], "known_error": "This method missed our pass mark against measurements at 300 K. For 11 impurities that give few free carriers, r²SCAN's added thermal resistivity is typically off by a factor of 1.6, either way, where the mark was 1.5. The worst three are off by 2.5 to 3, and the conductivity itself typically by 22%. Of 21 pairs of their samples that differ clearly, 15 are in the right order. A twelfth impurity gave no result. No oxide is in that check. It's much worse for dopants that give free carriers. For five in Si, 3C-SiC and GaN, the measured added resistivity is typically four times r²SCAN's, and can be far more, probably because the carriers' own scattering is left out. So these values aren't those of a crystal with that many free carriers. The change in the force constants is cut off beyond the nearest atoms, in every method alike. Against r²SCAN's own forces for a frozen sound wave, on ten dopants, that put the bonds' part of the scattering off by about 10% in the middle of the acoustic band, and by a typical factor of 1.5 (2.7 at worst) at the lowest frequencies tested, either way. Against published calculations of 12 defects, r²SCAN's added resistivity is within 40% for nine. For three shallow dopants it's about two to four times smaller than theirs, which we haven't explained."}, "results": {"r²SCAN": {"mean_conductivity_at_300_K_without_free_carriers_W_per_m_K": {"pure": 12.9, "1e17 per cm³": 12.9, "1e18 per cm³": 12.9, "1e19 per cm³": 12.8, "1e20 per cm³": 11.8, "1e21 per cm³": 8.43}, "defects_per_cm3_that_lower_it_by": {"a tenth": 1.3e+20, "half": "over 1e21"}, "with_1e20_defects_per_cm3": {"fall_at_300_K_percent": 8.1, "added_thermal_resistivity_at_300_K_m_K_per_kW": 6.8, "conductivity_at_300_K_with_part_of_the_scattering_W_per_m_K": {"the change of mass alone": 11.8, "the change of the bonds alone": 12.7}, "other_conductivities_W_per_m_K": {"at 200 K": {"pure": 22.4, "with_defects": 19.3}, "at 400 K": {"pure": 9.29, "with_defects": 8.76}, "at 600 K": {"pure": 6.12, "with_defects": 5.91}, "with boundaries that limit free paths to 20 nm, at 300 K": {"pure": 3.85, "with_defects": 3.63}, "with boundaries that limit free paths to 100 nm, at 300 K": {"pure": 6.41, "with_defects": 5.88}, "with boundaries that limit free paths to 1000 nm, at 300 K": {"pure": 10.1, "with_defects": 9.23}}, "below_which_half_of_the_heat_is_carried_by_relaxation_times_at_300_K": {"frequency_THz": {"pure": 1.6}, "free_path_nm": {"pure": 140}}, "mean_scattering_rates_of_phonons_at_300_K_per_ns": {"0.5 THz": {"by_the_defects": 0.013, "by_their_mass_alone": 0.011, "by_their_bonds_alone": 0.0024, "in_the_pure_crystal": 4.0}, "1 THz": {"by_the_defects": 0.22, "by_their_mass_alone": 0.19, "by_their_bonds_alone": 0.037, "in_the_pure_crystal": 14}, "1.5 THz": {"by_the_defects": 1.4, "by_their_mass_alone": 1.2, "by_their_bonds_alone": 0.19, "in_the_pure_crystal": 30}, "2 THz": {"by_the_defects": 6.8, "by_their_mass_alone": 6.1, "by_their_bonds_alone": 0.62, "in_the_pure_crystal": 52}, "3 THz": {"by_the_defects": 35, "by_their_mass_alone": 34, "by_their_bonds_alone": 4.1, "in_the_pure_crystal": 110}, "4 THz": {"by_the_defects": 32, "by_their_mass_alone": 32, "by_their_bonds_alone": 6.9, "in_the_pure_crystal": 190}}}, "lowest_resonance": "none up to 4.8 THz, below which over 90% of the pure crystal's heat is carried", "the_guest's_neighbours": [{"to": "2 O", "distance_Å": 2.14, "stretching_constant_eV_per_Å2": 8.1}, {"to": "2 O", "distance_Å": 2.21, "stretching_constant_eV_per_Å2": 5.3}, {"to": "2 O", "distance_Å": 2.23, "stretching_constant_eV_per_Å2": 4.8}], "In's_neighbours_in_the_pure_crystal": [{"to": "2 O", "distance_Å": 2.14, "stretching_constant_eV_per_Å2": 6.1}, {"to": "2 O", "distance_Å": 2.21, "stretching_constant_eV_per_Å2": 3.6}, {"to": "2 O", "distance_Å": 2.23, "stretching_constant_eV_per_Å2": 3.3}], "principal_stiffnesses_against_moving_that_atom_alone_eV_per_Å2": {"Pb": [17.4, 21.7, 25.1], "In in the pure crystal": [12.9, 16.6, 19.3]}}, "HSE06": {"mean_conductivity_at_300_K_without_free_carriers_W_per_m_K": {"pure": 12.3, "1e17 per cm³": 12.3, "1e18 per cm³": 12.3, "1e19 per cm³": 12.2, "1e20 per cm³": 11.4, "1e21 per cm³": 8.34}, "defects_per_cm3_that_lower_it_by": {"a tenth": 1.5e+20, "half": "over 1e21"}, "with_1e20_defects_per_cm3": {"fall_at_300_K_percent": 7.1, "added_thermal_resistivity_at_300_K_m_K_per_kW": 6.2, "conductivity_at_300_K_with_part_of_the_scattering_W_per_m_K": {"the change of mass alone": 11.4, "the change of the bonds alone": 12.2}, "other_conductivities_W_per_m_K": {"at 200 K": {"pure": 21.1, "with_defects": 18.6}, "at 400 K": {"pure": 8.93, "with_defects": 8.49}, "at 600 K": {"pure": 5.99, "with_defects": 5.81}, "with boundaries that limit free paths to 20 nm, at 300 K": {"pure": 3.85, "with_defects": 3.65}, "with boundaries that limit free paths to 100 nm, at 300 K": {"pure": 6.29, "with_defects": 5.83}, "with boundaries that limit free paths to 1000 nm, at 300 K": {"pure": 9.77, "with_defects": 9.01}}, "below_which_half_of_the_heat_is_carried_by_relaxation_times_at_300_K": {"frequency_THz": {"pure": 1.6}, "free_path_nm": {"pure": 130}}, "mean_scattering_rates_of_phonons_at_300_K_per_ns": {"0.5 THz": {"by_the_defects": 0.012, "by_their_mass_alone": 0.0098, "by_their_bonds_alone": 0.0022, "in_the_pure_crystal": 4.2}, "1 THz": {"by_the_defects": 0.2, "by_their_mass_alone": 0.18, "by_their_bonds_alone": 0.034, "in_the_pure_crystal": 14}, "1.5 THz": {"by_the_defects": 1.2, "by_their_mass_alone": 1.1, "by_their_bonds_alone": 0.17, "in_the_pure_crystal": 32}, "2 THz": {"by_the_defects": 5.5, "by_their_mass_alone": 5.6, "by_their_bonds_alone": 0.58, "in_the_pure_crystal": 55}, "3 THz": {"by_the_defects": 34, "by_their_mass_alone": 34, "by_their_bonds_alone": 4.0, "in_the_pure_crystal": 120}, "4 THz": {"by_the_defects": 31, "by_their_mass_alone": 31, "by_their_bonds_alone": 7.8, "in_the_pure_crystal": 210}}}, "lowest_resonance": "none up to 4.8 THz, below which over 90% of the pure crystal's heat is carried", "the_guest's_neighbours": [{"to": "2 O", "distance_Å": 2.13, "stretching_constant_eV_per_Å2": 8.2}, {"to": "2 O", "distance_Å": 2.19, "stretching_constant_eV_per_Å2": 5.4}, {"to": "2 O", "distance_Å": 2.21, "stretching_constant_eV_per_Å2": 5.0}], "In's_neighbours_in_the_pure_crystal": [{"to": "2 O", "distance_Å": 2.13, "stretching_constant_eV_per_Å2": 5.9}, {"to": "2 O", "distance_Å": 2.21, "stretching_constant_eV_per_Å2": 3.4}, {"to": "2 O", "distance_Å": 2.22, "stretching_constant_eV_per_Å2": 3.3}], "principal_stiffnesses_against_moving_that_atom_alone_eV_per_Å2": {"Pb": [18.3, 22.7, 26.3], "In in the pure crystal": [12.9, 16.7, 19.6]}}, "PBEsol": {"mean_conductivity_at_300_K_without_free_carriers_W_per_m_K": {"pure": 12.2, "1e17 per cm³": 12.2, "1e18 per cm³": 12.2, "1e19 per cm³": 12.1, "1e20 per cm³": 11.2, "1e21 per cm³": 8.06}, "defects_per_cm3_that_lower_it_by": {"a tenth": 1.4e+20, "half": "over 1e21"}, "with_1e20_defects_per_cm3": {"fall_at_300_K_percent": 7.9, "added_thermal_resistivity_at_300_K_m_K_per_kW": 7.0, "conductivity_at_300_K_with_part_of_the_scattering_W_per_m_K": {"the change of mass alone": 11.2, "the change of the bonds alone": 12.1}, "other_conductivities_W_per_m_K": {"at 200 K": {"pure": 21.1, "with_defects": 18.4}, "at 400 K": {"pure": 8.81, "with_defects": 8.32}, "at 600 K": {"pure": 5.85, "with_defects": 5.65}, "with boundaries that limit free paths to 20 nm, at 300 K": {"pure": 3.67, "with_defects": 3.46}, "with boundaries that limit free paths to 100 nm, at 300 K": {"pure": 6.1, "with_defects": 5.61}, "with boundaries that limit free paths to 1000 nm, at 300 K": {"pure": 9.62, "with_defects": 8.78}}, "below_which_half_of_the_heat_is_carried_by_relaxation_times_at_300_K": {"frequency_THz": {"pure": 1.5}, "free_path_nm": {"pure": 130}}, "mean_scattering_rates_of_phonons_at_300_K_per_ns": {"0.5 THz": {"by_the_defects": 0.014, "by_their_mass_alone": 0.011, "by_their_bonds_alone": 0.0025, "in_the_pure_crystal": 4.2}, "1 THz": {"by_the_defects": 0.24, "by_their_mass_alone": 0.21, "by_their_bonds_alone": 0.04, "in_the_pure_crystal": 14}, "1.5 THz": {"by_the_defects": 1.5, "by_their_mass_alone": 1.4, "by_their_bonds_alone": 0.2, "in_the_pure_crystal": 31}, "2 THz": {"by_the_defects": 7.8, "by_their_mass_alone": 7.4, "by_their_bonds_alone": 0.68, "in_the_pure_crystal": 56}, "3 THz": {"by_the_defects": 36, "by_their_mass_alone": 35, "by_their_bonds_alone": 4.8, "in_the_pure_crystal": 120}, "4 THz": {"by_the_defects": 31, "by_their_mass_alone": 30, "by_their_bonds_alone": 7.5, "in_the_pure_crystal": 190}}}, "lowest_resonance": "none up to 4.6 THz, below which over 90% of the pure crystal's heat is carried", "the_guest's_neighbours": [{"to": "2 O", "distance_Å": 2.15, "stretching_constant_eV_per_Å2": 7.5}, {"to": "2 O", "distance_Å": 2.21, "stretching_constant_eV_per_Å2": 5.1}, {"to": "2 O", "distance_Å": 2.23, "stretching_constant_eV_per_Å2": 4.7}], "In's_neighbours_in_the_pure_crystal": [{"to": "2 O", "distance_Å": 2.14, "stretching_constant_eV_per_Å2": 5.8}, {"to": "2 O", "distance_Å": 2.21, "stretching_constant_eV_per_Å2": 3.5}, {"to": "2 O", "distance_Å": 2.23, "stretching_constant_eV_per_Å2": 3.3}], "principal_stiffnesses_against_moving_that_atom_alone_eV_per_Å2": {"Pb": [16.5, 20.5, 23.7], "In in the pure crystal": [12.3, 15.7, 18.3]}}}, "agreement": "At 300 K, 1e20 of these defects per cm³ lower the mean conductivity by 8.1% in r²SCAN, 7.1% in HSE06 and 7.9% in PBEsol. So the methods agree closely on the added resistivity, whose largest value is 1.13 times the smallest. Beside that of the In that it replaces, the guest's mean stiffness is 31% higher in r²SCAN, 37% higher in HSE06 and 31% higher in PBEsol. In every method the change of mass alone scatters more than that of the bonds. None of them has a resonance in the range that was searched.", "structure": {"host": {"cell_in_Å": {"r²SCAN": {"a": 10.176}, "HSE06": {"a": 10.151}, "PBEsol": {"a": 10.17}}, "sites_in_r²SCAN": [["In", "8a", 0.0, 0.0, 0.0], ["In", "24d", 0.2838, 0.0, 0.25], ["O", "48e", 0.0954, 0.1402, 0.6321]], "starting_structure": "a measured one from the Crystallography Open Database"}, "the_guest's_place_in_r²SCAN_as_fractions_of_the_cell": [0.284, 0.0, 0.25], "nearby_atoms_in_r²SCAN_in_Å_from_the_guest_with_x_along_a_and_y_in_the_plane_of_a_and_b": [["Pb", 0.0, 0.0, 0.0], ["O", -1.55, 0.97, 1.12], ["O", -1.55, -0.97, -1.12], ["O", 0.77, 1.34, -1.58], ["O", 0.77, -1.34, 1.58], ["O", 1.22, -1.43, -1.19], ["O", 1.22, 1.43, 1.19], ["In", 2.22, 0.0, -2.57], ["In", 2.22, 0.0, 2.57], ["In", 2.22, 2.57, -0.36], ["In", 2.22, -2.57, 0.36], ["In", -0.36, 2.22, 2.58], ["In", -0.36, -2.22, -2.58]]}, "notes": {"on all the methods": ["These values are for this defect alone, spread at random, with no clusters or precipitates. The higher concentrations may be far more than the crystal can dissolve.", "A charged defect comes with free carriers or with other defects that balance its charge, and their own scattering is left out, as is any heat that carriers conduct. For a shallow dopant, the free carriers can scatter more than the dopant does.", "The charge's pull on the ions is included only within the supercell. In 16 tests in r²SCAN, carrying it on to 11 Å by Coulomb's law typically raised the added resistivity by about 10% (from −4 to +21%), so it's probably a little low here, unless other charges screen that pull. The rates at the lowest frequencies typically rose by half, and at most nearly threefold, while some others fell. In 56 more tests it moved the lowest resonance by over 10% in about a tenth, and at most by a factor of two.", "Spin–orbit coupling is left out.", "In r²SCAN, the added resistivity at 1e20 per cm³ changes by 3% without the finest mesh of wavevectors, by relaxation times, and by 4.3% if the second neighbours' own force constants come from the strain alone.", "The pure crystal's own force constants and scattering rates were calculated once beforehand, in 3,267 core-hours, which the runs below leave out.", "VASP prints its BRMIX warning once in a charged cell's first, rough run, since that starts from neutral atoms' density. That one is harmless."]}, "run_times": ["r²SCAN relaxation in VASP (80 atoms): 618 s on 16 vCPUs (AMD EPYC).", "r²SCAN force constants in VASP, 3 runs (80 atoms): 839 to 1,736 s each on 16 vCPUs (AMD EPYC).", "the change in the force constants, and the supercell's stability, 4 runs: 2 to 4 s each on 4 vCPUs (AMD EPYC).", "r²SCAN relaxation in VASP (160 atoms): 1,294 s on 32 vCPUs (AMD EPYC).", "r²SCAN force constants in VASP, 4 runs (160 atoms): 3,198 to 5,084 s each on 32 vCPUs (AMD EPYC, Intel Xeon).", "the T-matrix, and the Boltzmann equation in phono3py, 3 runs: 329 to 401 s each on 16 vCPUs (AMD EPYC, Intel Xeon).", "the scattering's phase shifts, for any resonances, 3 runs: 81 to 86 s each on 16 vCPUs (AMD EPYC).", "HSE06 relaxation in VASP (80 atoms): 1,194 s on 32 vCPUs (AMD EPYC).", "HSE06 force constants in VASP, 4 runs (80 atoms): 1,396 to 3,012 s each on 32 vCPUs (AMD EPYC).", "PBEsol relaxation in VASP (80 atoms): 162 s on 16 vCPUs (Intel Xeon).", "PBEsol force constants in VASP (80 atoms): 1,684 s on 16 vCPUs (AMD EPYC)."]}